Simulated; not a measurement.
{"formula": "Sr2LaPt9", "space_group": "R-3m", "property": "relaxed structure and formation energy", "method": {"name": "r²SCAN", "program": "our DFT code", "known_error": "On alloys and other crystals with few anions or none in our tests, it missed measured formation enthalpies by 0.05 eV per atom and volumes by 1.5% on average. Its competing phases and elements may have used any of our builds. Put on one zero, their energies agreed within 0.13 meV per atom in nine of ten, but about one magnetic run in fifty ended in another state."}, "notes": ["A learned potential took the relaxation's first steps, and DFT finished it. No distortion of lower symmetry was looked for, except any that an order of spins or orbitals brings, so the crystal may be unstable against one.", "The values with spin–orbit coupling rest on a further run, with no atom moved. All the others leave it out. In our tests on six compounds, our DFT code and VASP differed by 0.01 eV per atom on average in the coupling's effect on the formation energy.", "The hull is built from a list of measured and predicted phases of these elements, in the same method. Most of those were relaxed by a learned potential and then loosely by DFT, which in a few left the potential's cell as it was.", "In our tests the cohesive energies of 22 transition metals missed by 0.4 eV per atom on average, and a compound carries its elements' errors in proportion.", "The states at the Fermi level are averaged over about 0.1 eV.", "A label such as Pt1 counts that element's sites, in the structure's order.", "The formation energy is relative to fcc Sr (ferromagnetic in r²SCAN, unlike the real metal; the moments lower that metal by about 8 meV per Sr atom), double hcp La and fcc Pt.", "Our list of phases has no other structure of this formula, so none was compared."], "values": {"formation_energy_eV_per_atom": -0.876, "energy_above_hull_meV_per_atom": 12, "cohesive_energy_eV_per_atom": 5.76, "band_gap_eV": 0.0, "states_at_fermi_level_per_eV_per_atom": 0.61, "unenhanced_sommerfeld_coefficient_mJ_per_K2_per_mol_of_atoms": 1.43, "density_g_per_cm3": 14.88, "volume_Å3_per_atom": 19.25, "magnetic_order": "none", "formation_energy_with_spin_orbit_eV_per_atom": -0.844, "band_gap_with_spin_orbit_eV": 0.0, "states_at_fermi_level_with_spin_orbit_per_eV_per_atom": 0.58, "dimensions_of_bonding": 3, "is_polar": false, "nearest_neighbours_Å": {"Pt–Pt": 2.7, "La–Pt": 3.15, "Sr–Pt": 3.16}, "neighbours": {"Sr": "12 Pt (6 at 3.16, 3 at 3.22 and 3 at 3.31 Å), 3 Sr at 3.42 Å and 1 La at 3.81 Å", "La": "18 Pt (6 at 3.15 and 12 at 3.52 Å) and 2 Sr at 3.81 Å", "Pt1": "6 Pt at 2.75 Å and 6 Sr at 3.22 Å [icosahedron]", "Pt2": "9 Pt (3 at 2.70, 3 at 2.75 and 3 at 3.15 Å) and 3 La at 3.15 Å", "Pt3": "7 Pt at 2.70 to 2.75 Å, 3 Sr (2 at 3.16 and 1 at 3.31 Å) and 2 La at 3.52 Å [icosahedron]"}, "lowest_mixture_of_other_formulas": [{"formula": "LaPt5", "space_group": "P6/mmm", "share_of_atoms": 0.5, "formation_energy_eV_per_atom": -0.83, "structure_is_from": "the Materials Project"}, {"formula": "SrPt2", "space_group": "Fd-3m", "share_of_atoms": 0.5, "formation_energy_eV_per_atom": -0.946, "structure_is_from": "the Materials Project"}], "energy_above_that_mixture_meV_per_atom": 12}, "structure": {"cell": {"a": 5.458, "c": 26.864}, "sites": [["Sr", "6c", 0, 0, 0.142], ["La", "3a", 0, 0, 0], ["Pt", "3b", 0, 0, 0.5], ["Pt", "6c", 0, 0, 0.3324], ["Pt", "18h", 0.1659, 0.8341, 0.2505]], "relaxed_in": "r²SCAN", "before_relaxation": {"source": "a calculated one from the Alexandria database", "space_group": "R-3m", "cell": {"a": 5.503, "c": 27.02}, "sites": [["Sr", "6c", 0, 0, 0.1418], ["La", "3a", 0, 0, 0], ["Pt", "3b", 0, 0, 0.5], ["Pt", "6c", 0, 0, 0.3325], ["Pt", "18h", 0.1659, 0.8341, 0.2506]]}}, "notes_on_the_results": {"notes": ["The relaxed crystal is itself among the listed phases, one from OQMD.", "No lower state came from starting with parallel spins."]}, "run_times": {"relaxation_and_ground_state": ["The learned potential PET-MAD, first guess at the structure, which DFT may not use (12 atoms): 13 s on 4 vCPUs (AMD EPYC).", "Our DFT code, r²SCAN single point, 5 runs (12 atoms): from 12 s (49 k-points, spin-polarised) to 26 s (500 k-points) on 4 vCPUs (AMD EPYC), summing to 93 s.", "Our DFT code, r²SCAN relaxation (12 atoms, 196 k-points, 4 steps): 11 s on 16 vCPUs (AMD EPYC).", "Our DFT code, r²SCAN single point with band energies (12 atoms, 196 k-points, bands at 98 k-points): 14 s on 16 vCPUs (AMD EPYC).", "Our DFT code, r²SCAN single point with density of states (12 atoms, 108 k-points, 864-point k-mesh for the density of states): 11 s on 16 vCPUs (AMD EPYC).", "Our DFT code, r²SCAN+SOC single point with density of states (12 atoms, 108 k-points, 864-point k-mesh for the density of states): 33 s on 16 vCPUs (AMD EPYC).", "Together these used 25 vCPU-minutes."]}}